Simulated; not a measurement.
{"formula": "CuGaRhS4", "space_group": "P4_122", "property": "Bader charges", "method": {"name": "r²SCAN, with Bader's analysis of the density", "program": "our DFT code", "known_error": "In our tests on over 100 crystals, our DFT code's and VASP's mean charges of an element differed by 0.01 e in the median, and by about 0.3 e at most, in perchlorates, where our DFT code's match a calculation with all the electrons."}, "notes": ["Sites are numbered by element in the order of the structure's list, and are given only where an element's atoms differ by 0.05 e or more.", "A Bader charge is not an oxidation state: in a salt it's usually smaller, and in an alloy it also counts how the atoms share the space.", "Our own script averages the atoms' charges, and gives any maximum of the density on a bond between two like atoms of a non-metal or metalloid to those atoms.", "Electrons between the atoms, as in an electride, count as an atom's unless the density has a maximum there."], "values": {"mean_charges_e": {"Cu": 0.64, "Ga": 1.34, "Rh": 0.64, "S": -0.65}, "charges_of_unlike_sites_e": {"S1": -0.72, "S2": -0.59}, "mean_basin_volumes_Å3": {"Cu": 13.7, "Ga": 10.2, "Rh": 13.6, "S": 21.0}}, "structure": {"cell": {"a": 7, "c": 9.919}, "sites": [["Cu", "4c", 0.2574, 0.2574, 0.375], ["Ga", "4a", 0, 0.2454, 0], ["Rh", "4b", 0.5, 0.2466, 0], ["S", "8d", 0.0141, 0.2573, 0.7526], ["S", "8d", 0.2559, 0.4822, 0.988]], "relaxed_in": "r²SCAN", "starting_structure": "a calculated one from the Open Quantum Materials Database"}, "ground_state": {"method": "r²SCAN", "program": "our DFT code", "energy_above_hull_meV_per_atom": 61, "magnetic_order": "none"}, "notes_on_the_results": {"notes": ["The remaining notes are on the crystal's structure and ground state.", "The ground state's Fermi level lies about 0.2 eV below a gap of about 1.5 eV, with 4 holes between them for every 28 atoms."]}, "run_times": {"this_property": ["Our DFT code, r²SCAN single point with Bader charges (28 atoms, 245 k-points): 36 s on 16 vCPUs (AMD EPYC)."]}}